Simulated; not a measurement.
{"material": "A free film of tetragonal (P4₂/nmc) HfO2 with (101) faces, 6 layers of cations thick, at its crystal's own lattice, bare, doped with 1 × (1 Al for Hf and 1 F for O) in the cell", "series": ["A free film of tetragonal (P4₂/nmc) HfO2 with (101) faces, 6 layers of cations thick, at its crystal's own lattice, bare, doped with 1 × (a dopant's neutral group) in the cell. What changes is the dopant.", "A free film of HfO2, 6 layers of cations thick, with 4 in each, at its crystal's own lattice, doped with 1 × (1 Al for Hf and 1 F for O) in the cell. What changes is the phase and its face.", "A free film of a compound in the phase tetragonal (P4₂/nmc) with (101) faces, 6 layers of cations thick, at its crystal's own lattice, bare, doped with 1 × (1 Al for the host's cation and 1 F for O) in the cell. What changes is the compound."], "method": "Plane-wave PAW DFT in VASP 6.6.1, with static nuclei and a 600 eV cutoff, on a neutral periodic film of Hf23AlO47F with 14 Å of vacuum and a dipole correction. It was cut from the crystal's r²SCAN+rVV10 structure (indexed on a cell of 3.565, 3.565 and 5.157 Å at 90.0°, 90.0° and 90.0°), with a face of 7.131 × 7.212 Å at 60.4°. Energies are on a 1×2 k-mesh that is shifted off Γ. Levels are on a 2×2 one with Γ, which can miss a band's edge, and so are HSE06's energies, as differences from r²SCAN+rVV10's. One-shot HSE06 is HSE06's energy and levels on r²SCAN+rVV10's orbitals, without self-consistency. There is no vibrational energy, substrate or electrode. The cell has 24 cation sites, 4 in each layer, so the dopants aren't dilute. At each depth the learned potential PET-MAD, with an electrostatic term of ours, searched their sites and surroundings, from the undoped film's r²SCAN+rVV10 structure. The dopants stay in the named layers of cations, or for an anion beside them, and anything that only balances their charge may lie about a layer further. The middle is only 2 layers under a face's, so it isn't the bulk. It is both central layers, which dopants may share, so the sign of the vacuum's step there can depend on which the search took. r²SCAN+rVV10 relaxed the lowest few, with every atom free and steps from PET-MAD, and the other functionals' values are single points on the lowest that keeps the phase, or failing that the lowest. For the solution energy the undoped film takes up 1 cation of corundum and 1 HF and gives off 1 cation of monoclinic HfO2 and 0.5 H2O, with molecules as free ones at 0 K. By our own mark, a doped film keeps its phase if the bonds of the half of its cations that lie furthest from the dopants are, as vectors, within 0.16 Å of the undoped film's on average.", "known_errors": ["r²SCAN+rVV10's segregation energies, against 4 estimated from annealed surfaces (Y in ZrO2 and Al2O3, Ca in MgO and Mg in Al2O3): 143% off on average (our mark is 50%), and 3 are too large in size; 4 of 4 have the right sign. This missed our marks. Their trends across dopants, and the solution energies, are unchecked.", "The crystals' ionisation energies in HSE06, one-shot or self-consistent, against 9 from photoemission on oxides and GaN: 7% off on average (our mark is 10%), and 3 are too large in size; the changes between them are 71% off (mark 50%), and 24 of 27 go the right way. This missed our marks.", "A search with twice the effort, from another seed, found a lower form, by over 0.05 eV a cell, in 3 of 35 of the dopants' depths that keep their phase. The largest gain was 1.05 eV a cell, or 70% of their mean solution energy.", "In PBEsol, Quantum ESPRESSO's energies for each area differ from VASP's by 1.1% on average, in 82 of our bare films.", "On average over the 348 of our bare HfO2 films that had both, one-shot HSE06 differs from self-consistent HSE06 by 0.3% in the energy for each area, +0.05 eV (+0.6%) in the ionisation energy and +0.13 eV (+2.5%) in the gap.", "Another code, our DFT code, with its own PAW files, puts the polar, antipolar and tetragonal crystals' r²SCAN+rVV10 energies over the monoclinic's within 2.1 meV per cation of VASP's, and within 3.5%.", "A dopant's own empty level may be further off. One-shot gaps are wider than self-consistent ones by 10% in TiO2, 32% in CeO2, and within 5% of them in our other compounds that had both.", "A doped film often has several nearly tied forms, and which is lowest can change the vacuum's step by 1 eV, or as much as its whole size."], "doubts": ["Some of these results are doubtful; see the notes after them."], "thickness_at_the_crystal's_density_nm": 1.76, "segregation_energy_eV_per_Al": {"about": "The film's energy with the dopants there, over that with them in its middle.", "in the top layer": {"r²SCAN+rVV10": -1.035, "r²SCAN": -1.042, "PBEsol": -0.995, "LDA": -0.957, "one-shot HSE06": -1.157, "methods_agree_on_the_sign": "yes"}, "in the second layer": {"r²SCAN+rVV10": -0.241, "r²SCAN": -0.366, "PBEsol": -0.238, "LDA": -0.018, "one-shot HSE06": -0.503, "methods_agree_on_the_sign": "too close to tell"}}, "about_the_edges": "Against the vacuum beside each face. The film's own edges are its last filled and first empty levels, wherever in the film they lie.", "the_undoped_film's_own_edges_eV": {"r²SCAN+rVV10": {"top": {"ionisation_energy": 7.16, "electron_affinity": 2.4}, "bottom": {"ionisation_energy": 7.15, "electron_affinity": 2.4}, "gap": 4.76}, "one-shot HSE06": {"top": {"ionisation_energy": 7.91, "electron_affinity": 1.93}, "bottom": {"ionisation_energy": 7.9, "electron_affinity": 1.93}, "gap": 5.97}}, "about_the_sites": "Coordinations are Hoppe's effective ones, with their weighted bond lengths, and charges are Bader's.", "with_the_dopants": {"in the top layer": {"search": "PET-MAD relaxed 615 starts, of which 160 left the phase, and r²SCAN+rVV10 relaxed 4. Of PET-MAD's starts, 1 came from the forms that like dopants or hosts take. The others ended -0.62 (out of the phase), -0.62 (out of the phase) and -0.57 (out of the phase) eV from this one.", "r²SCAN+rVV10_change_in_the_bonds_far_from_them_A": 0.01, "that_change_in_each_layer_from_the_top_A": [0.44, 0.16, 0.05, 0.02, 0.01, 0.0], "solution_energy_eV_per_Al": {"r²SCAN+rVV10": -0.95, "r²SCAN": -0.997, "PBEsol": -0.827, "LDA": -0.829, "one-shot HSE06": -0.956, "methods_agree_on_the_sign": "yes"}, "change_from_the_undoped_film_in_the_top's_vacuum_over_the_bottom's_eV": {"r²SCAN+rVV10": 0.11, "r²SCAN": 0.11, "PBEsol": 0.1, "LDA": 0.09}, "the_film's_own_edges_eV": {"r²SCAN+rVV10": {"top": {"ionisation_energy": 7.27, "electron_affinity": 2.48}, "bottom": {"ionisation_energy": 7.16, "electron_affinity": 2.37}, "gap": 4.79}, "one-shot HSE06": {"top": {"ionisation_energy": 8.02, "electron_affinity": 2.01}, "bottom": {"ionisation_energy": 7.91, "electron_affinity": 1.9}, "gap": 6.01}}, "r²SCAN+rVV10_sites": [{"what": "Al", "depth_under_the_top_layer_A": 0.4, "coordination": 4.7, "bond_A": 1.852, "bader_charge_e": 2.5}, {"what": "F", "depth_under_the_top_layer_A": -1.3, "distances_to_those_before_A": [3.28], "as": "1 F on 1 cation at 2.00 Å, -0.76 e"}]}, "in the second layer": {"search": "PET-MAD relaxed 628 starts, of which 70 left the phase, and r²SCAN+rVV10 relaxed 4. Of PET-MAD's starts, 4 came from the forms that like dopants or hosts take. The others ended -0.47 (out of the phase), +0.04 and +0.05 eV from this one.", "r²SCAN+rVV10_change_in_the_bonds_far_from_them_A": 0.08, "that_change_in_each_layer_from_the_top_A": [0.44, 0.5, 0.3, 0.14, 0.05, 0.03], "solution_energy_eV_per_Al": {"r²SCAN+rVV10": -0.156, "r²SCAN": -0.321, "PBEsol": -0.07, "LDA": 0.11, "one-shot HSE06": -0.302, "methods_agree_on_the_sign": "no"}, "change_from_the_undoped_film_in_the_top's_vacuum_over_the_bottom's_eV": {"r²SCAN+rVV10": -0.6, "r²SCAN": -0.6, "PBEsol": -0.55, "LDA": -0.55}, "the_film's_own_edges_eV": {"r²SCAN+rVV10": {"top": {"ionisation_energy": 6.56, "electron_affinity": 2.33}, "bottom": {"ionisation_energy": 7.16, "electron_affinity": 2.93}, "gap": 4.22}, "one-shot HSE06": {"top": {"ionisation_energy": 7.3, "electron_affinity": 1.9}, "bottom": {"ionisation_energy": 7.9, "electron_affinity": 2.5}, "gap": 5.41}}, "r²SCAN+rVV10_sites": [{"what": "Al", "depth_under_the_top_layer_A": 2.71, "coordination": 5.7, "bond_A": 1.919, "bader_charge_e": 2.53}, {"what": "F", "depth_under_the_top_layer_A": 3.43, "distances_to_those_before_A": [1.88], "as": "1 F on 2 cations at 2.14 Å, -0.87 e"}]}, "in the middle": {"search": "PET-MAD relaxed 576 starts, of which 314 left the phase, and r²SCAN+rVV10 relaxed 4. Of PET-MAD's starts, 4 came from the forms that like dopants or hosts take. The others ended -0.56 (out of the phase), +0.02 and +0.05 eV from this one.", "r²SCAN+rVV10_change_in_the_bonds_far_from_them_A": 0.12, "that_change_in_each_layer_from_the_top_A": [0.3, 0.29, 0.29, 0.16, 0.05, 0.02], "solution_energy_eV_per_Al": {"r²SCAN+rVV10": 0.085, "r²SCAN": 0.045, "PBEsol": 0.168, "LDA": 0.128, "one-shot HSE06": 0.201, "methods_agree_on_the_sign": "yes"}, "change_from_the_undoped_film_in_the_top's_vacuum_over_the_bottom's_eV": {"r²SCAN+rVV10": 0.18, "r²SCAN": 0.18, "PBEsol": 0.16, "LDA": 0.15}, "the_film's_own_edges_eV": {"r²SCAN+rVV10": {"top": {"ionisation_energy": 7.26, "electron_affinity": 2.66}, "bottom": {"ionisation_energy": 7.08, "electron_affinity": 2.48}, "gap": 4.6}, "one-shot HSE06": {"top": {"ionisation_energy": 8.01, "electron_affinity": 2.17}, "bottom": {"ionisation_energy": 7.83, "electron_affinity": 1.99}, "gap": 5.84}}, "r²SCAN+rVV10_sites": [{"what": "Al", "depth_under_the_top_layer_A": 5.74, "coordination": 4.0, "bond_A": 1.84, "bader_charge_e": 2.5}, {"what": "F", "depth_under_the_top_layer_A": 6.62, "distances_to_those_before_A": [2.66], "as": "1 F on 3 cations at 2.16 Å, -0.78 e"}]}}, "r²SCAN+rVV10_structure_with_the_dopants_in_the_top_layer": {"cell_A": [[7.131, 0.0, 0.0], [3.565, 6.269, 0.0], [0.0, 0.0, 30.6]], "fractional_positions": {"F": "0.0260 0.3807 0.7718", "O": "0.6631 0.3173 0.7686; 0.1229 0.7577 0.7515; 0.5930 0.7792 0.7461; 0.7479 0.9825 0.7131; 0.2276 0.0402 0.7113; 0.3426 0.3592 0.7099; 0.7980 0.4167 0.7025; 0.4183 0.6340 0.6689; 0.9620 0.6302 0.6688; 0.9554 0.0668 0.6572; 0.4735 0.0511 0.6546; 0.1041 0.2909 0.6197; 0.5996 0.2914 0.6182; 0.6555 0.7141 0.6098; 0.1392 0.7217 0.6092; 0.2812 0.9484 0.5721; 0.7768 0.9503 0.5697; 0.8095 0.3787 0.5611; 0.3052 0.3854 0.5605; 0.4457 0.6103 0.5229; 0.9429 0.6104 0.5226; 0.4773 0.0441 0.5135; 0.9857 0.0417 0.5133; 0.6159 0.2706 0.4749; 0.1166 0.2714 0.4748; 0.1483 0.7038 0.4657; 0.6464 0.7066 0.4657; 0.7848 0.9323 0.4271; 0.2842 0.9317 0.4270; 0.8162 0.3695 0.4179; 0.3176 0.3692 0.4176; 0.9543 0.5929 0.3788; 0.4552 0.5931 0.3787; 0.4840 0.0331 0.3706; 0.9834 0.0346 0.3703; 0.6222 0.2564 0.3303; 0.1229 0.2564 0.3302; 0.1512 0.7004 0.3226; 0.6512 0.7003 0.3224; 0.7923 0.9188 0.2846; 0.2914 0.9190 0.2845; 0.8201 0.3615 0.2772; 0.3196 0.3623 0.2770; 0.4605 0.5813 0.2343; 0.9602 0.5812 0.2343; 0.4844 0.0347 0.2283; 0.9840 0.0347 0.2282", "Hf": "0.4611 0.5738 0.7358; 0.9201 0.6380 0.7335; 0.9260 0.1186 0.7320; 0.2885 0.4233 0.6423; 0.2713 0.9296 0.6396; 0.7865 0.4194 0.6363; 0.7912 0.9179 0.6359; 0.6258 0.7472 0.5422; 0.1285 0.2437 0.5422; 0.1273 0.7436 0.5420; 0.6210 0.2498 0.5419; 0.9648 0.5693 0.4466; 0.9652 0.0713 0.4463; 0.4657 0.5691 0.4463; 0.4643 0.0715 0.4459; 0.8037 0.8940 0.3516; 0.3033 0.8943 0.3514; 0.8011 0.3992 0.3498; 0.3010 0.3995 0.3497; 0.6413 0.2185 0.2582; 0.1411 0.2189 0.2582; 0.1349 0.7324 0.2550; 0.6350 0.7322 0.2550", "Al": "0.4625 0.0632 0.7163"}}, "notes_on_the_results": {"doubts": ["The film with the dopants in the top layer is only metastable. Another, in which the bonds far from them change by 0.49 Å, lies 0.62 eV a cell lower in r²SCAN+rVV10. No barrier towards the lower film was calculated, so this one may only rest on a shoulder on the way there.", "PET-MAD hasn't shown that the film with the dopants in the top layer returns to its phase with the host's own atoms put back, so its values may include a lasting rearrangement of the host.", "The film with the dopants in the second layer is only metastable. Another, in which the bonds far from them change by 0.47 Å, lies 0.47 eV a cell lower in r²SCAN+rVV10. No barrier towards the lower film was calculated, so this one may only rest on a shoulder on the way there.", "PET-MAD hasn't shown that the film with the dopants in the second layer returns to its phase with the host's own atoms put back, so its values may include a lasting rearrangement of the host.", "The film with the dopants in the middle is only metastable. Another, in which the bonds far from them change by 0.46 Å, lies 0.56 eV a cell lower in r²SCAN+rVV10. No barrier towards the lower film was calculated, so this one may only rest on a shoulder on the way there.", "With the dopants in the middle, the bonds of a face's layer change by 0.30 Å, though the film passes our mark, so the values that count from it include that rearrangement.", "The undoped film may have such a lower form too, whether or not its own record has found one, so this doesn't show that the dopants cause it."]}, "run_times": ["a crystal's r²SCAN+rVV10 relaxation in VASP, with steps from PET-MAD, 2 runs (10 to 12 atoms): 264 to 385 s each on 8 vCPUs (AMD EPYC).", "a search of the faces with the learned potential PET-MAD, 2 runs (72 atoms): 217 to 561 s each on 16 vCPUs (AMD EPYC).", "a film's r²SCAN+rVV10 relaxation in VASP, with steps from PET-MAD, 17 runs (72 atoms): 574 to 2,409 s each on 16 vCPUs (AMD EPYC, Intel Xeon).", "a search of the dopants' sites with the learned potential PET-MAD, 12 runs (72 atoms): 329 to 666 s each on 32 vCPUs (AMD EPYC, Intel Xeon).", "a search of the dopants' sites with the learned potential PET-MAD, 5 runs (72 atoms): 32 to 275 s each on 8 vCPUs (AMD EPYC, Intel Xeon).", "a film's single points in VASP, in r²SCAN+rVV10, r²SCAN, PBEsol and the LDA, with Bader's charges by critic2, 4 runs (72 atoms): 1,333 to 2,543 s each on 16 vCPUs (AMD EPYC, Intel Xeon).", "a film's one-shot HSE06 single point in VASP, after one in r²SCAN+rVV10, 4 runs (72 atoms): 1,028 to 1,354 s each on 32 vCPUs (AMD EPYC, Intel Xeon).", "a crystal's single points in VASP, in r²SCAN+rVV10, r²SCAN, PBEsol and the LDA, with Bader's charges by critic2, 2 runs (10 to 12 atoms): 244 to 283 s each on 8 vCPUs (AMD EPYC).", "a crystal's one-shot HSE06 single point in VASP, after one in r²SCAN+rVV10, 3 runs (10 to 12 atoms): 135 to 234 s each on 8 vCPUs (AMD EPYC).", "a crystal's r²SCAN+rVV10 relaxation in VASP, with steps from PET-MAD (12 atoms): 473 s on 16 vCPUs (AMD EPYC).", "a crystal's single points in VASP, in r²SCAN+rVV10, r²SCAN, PBEsol and the LDA, with Bader's charges by critic2 (12 atoms): 176 s on 16 vCPUs (AMD EPYC).", "a molecule's r²SCAN+rVV10 relaxation in VASP, and its single points in the other functionals, 2 runs (2 to 3 atoms): 457 to 496 s each on 16 vCPUs (AMD EPYC)."]}